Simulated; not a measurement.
{"formula": "Na3OsCl8", "space_group": "C222", "property": "refractive index and optical absorption", "method": {"name": "r²SCAN+rVV10 by independent particles, moved to HSE06's gap, without excitons, local fields, phonons or spin–orbit coupling", "program": "dft", "known_error": "In our test on PbTe, whose gap spin–orbit coupling nearly closes, this method falsely made it a solar cell of 28% efficiency."}, "notes": ["Spin–orbit coupling, which is left out, may change the gap and this spectrum.", "The onsets share the error of HSE06's gap. In our one test on a magnet of a 4d or 5d metal HSE06's gap was about 2 eV wider than the measured one, and in 44 magnetic insulators of 3d metals it missed by 0.7 eV on average.", "The remaining notes are on the crystal's structure and ground state.", "The ground state's two gaps alone don't show whether spin–orbit coupling has inverted the bands.", "Without a U, the gap in r²SCAN+rVV10 of a compound with moments on an open d shell can be several times too narrow.", "The magnetic orders were compared without spin–orbit coupling, which is strong on Os, and can change which is lowest.", "r²SCAN+rVV10 can choose the wrong magnetic order, or give one to a crystal that really has none."], "caution": "Some of these results are doubtful; see the notes after them.", "values": {"refractive_index_at_long_wavelengths": 2.19, "electronic_permittivity": 4.78, "refractive_index_at_589_nm": 1.9, "refractive_index_at_589_nm_by_polarisation": {"along a": 2.04, "along b": 2.2, "along c": 1.36}, "birefringence_at_long_wavelengths": 0.324, "birefringence_at_589_nm": 0.848, "abbe_number": null, "onset_of_direct_absorption_at_1_per_μm_eV": 0.74, "onset_above_band_gap_eV": 0.0, "onset_of_direct_absorption_at_10_per_μm_eV": 1.47, "direct_absorption_at_589_nm_per_μm": 5.9, "efficiency_of_an_ideal_solar_cell_0.5_μm_thick_by_direct_absorption_percent": 23.8}, "structure": {"cell": {"a": 7.535, "b": 10.568, "c": 7.951}, "sites": [["Na", "2a", 0, 0, 0], ["Na", "4k", 0.25, 0.25, 0.7761], ["Os", "2d", 0, 0, 0.5], ["Cl", "4g", 0, 0.2493, 0], ["Cl", "4h", 0, 0.219, 0.5], ["Cl", "8l", 0.2198, -0.0048, 0.7038]], "relaxed_in": "r²SCAN+rVV10", "starting_structure": "a calculated one from the Alexandria database"}, "ground_state": {"method": "r²SCAN+rVV10", "program": "dft", "energy_above_hull_meV_per_atom": 96, "magnetic_order": "antiferromagnetic"}, "notes_on_the_results": {"notes": ["Spin–orbit coupling takes much of r²SCAN+rVV10's gap, so this spectrum, which lacks it, may be far from the real one.", "Every transition is moved up by 0.57 eV, which makes the least direct gap 0.74 eV, as in HSE06. That is also its band gap.", "The transition across r²SCAN+rVV10's least direct gap is forbidden or nearly so: its Kane energy 2|p|²/m is under 0.01 eV. No transition at that point up to 3.0 eV higher has a mean Kane energy of 1 eV.", "The polarisations' onsets lie close together: their spread, from where one reaches 1 per μm to where all do, is 0.01 eV.", "Up to 8 eV, the mean ε₂, smoothed by 0.1 eV, has 8 peaks, of which the lowest in energy and the most prominent are 2.1 at 0.9 eV, 4.9 at 3.3 eV, 3.4 at 5.7 eV and 4.2 at 7.5 eV.", "Light of 589 nm lies above the direct gap, so the index there is the real part of a complex one, which we haven't tested and which can change fast with the wavelength. The mean index rises by 0.3384 from 656 to 486 nm, for an Abbe number of 2.6, which doesn't count, since the crystal absorbs at or near those wavelengths.", "Sunlight (AM1.5G) offers 58.3 mA/cm² above the band gap of 0.74 eV, of which a film 500 nm thick on a mirror, with no reflection at its front, absorbs 56.0. With only the radiative loss of a perfect absorber with that gap, a film's efficiency would be 23.8%. That is as uncertain as the absorption near the edge.", "The shift exceeds the gap that it corrects, so the strength of the absorption near the edge is uncertain. Where that absorption is strong, the index is uncertain too, even at long wavelengths. In a magnet one shift for all transitions is crude, and those within an ion's own shell, which colour many such crystals, are missing. If p, d or f levels of Os form a band edge, spin–orbit coupling mixes them, which can brighten a weak or forbidden transition, though not one that parity forbids."]}, "run_times": {"this_property": ["HSE06 single point with band energies, 2 runs (24 atoms, 16 k-points, spin-polarised): 54 s (bands at 4 k-points) and 2.2 min (bands at 3 k-points) on 16 vCPUs.", "HSE06 single point with band energies (24 atoms, 16 k-points, bands at 3 k-points, spin-polarised): 94 s on 32 vCPUs (Intel Xeon).", "PBEsol+U single point, 3 runs (24 atoms, 9 k-points, spin-polarised): 22 to 83 s each on 4 vCPUs (Intel Xeon), summing to 2.4 min.", "PBEsol+U search for the lowest filling of the orbitals (24 atoms, 9 k-points, spin-polarised, light settings): 3.1 min on 4 vCPUs (Intel Xeon).", "PBEsol+U single point (24 atoms, 9 k-points, spin-polarised): 48 s on 4 vCPUs (Intel Xeon).", "r²SCAN+rVV10 single point with independent-particle optics (24 atoms, 180 k-points, 90-point k-mesh for the optics, 223 bands, k·p interpolation between the k-points, spin-polarised): 9.8 min on 16 vCPUs (Intel Xeon).", "r²SCAN+rVV10 single point with independent-particle optics (24 atoms, 180 k-points, 1 k-point for the optics, 41 empty bands, spin-polarised): 63 s on 16 vCPUs (AMD EPYC).", "Together these used 5.0 vCPU-hours."]}}